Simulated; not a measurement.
{"formula": "ScHfIrPt", "space_group": "F-43m", "property": "Mössbauer parameters", "of": {"nucleus": "193Ir"}, "method": {"name": "r²SCAN", "program": "dft", "known_error": "In our tests its isomer shifts missed 7 measured ones by 0.12 mm/s on average, of a range of 2.5, but none was in an alloy."}, "notes": ["The parameters are for atoms at rest. They are calculated with harder PAW data than usual. Velocities are for the γ ray of 73 keV.", "The isomer shift is against Ir metal, from the density at the nucleus by a straight line that is fitted to the measured shifts of 7 sites. So few sites make the known error itself unsure, and five of them are complex ions, which we calculated in salts of our own choice.", "The values leave out spin–orbit coupling."], "structure": {"cell": {"a": 6.547}, "sites": [["Sc", "4a", 0, 0, 0], ["Hf", "4b", 0.5, 0.5, 0.5], ["Ir", "4c", 0.25, 0.25, 0.25], ["Pt", "4d", 0.75, 0.75, 0.75]], "relaxed_in": "r²SCAN", "starting_structure": "a calculated one from the Alexandria database"}, "values": {"sites": {"Ir": {"isomer_shift_mm_per_s": 1.78, "quadrupole_splitting_mm_per_s": 0}}}, "ground_state": {"method": "r²SCAN", "program": "dft", "energy_above_hull_meV_per_atom": 100, "magnetic_order": "none"}, "notes_on_the_results": {"notes": ["By Löwdin's projections, Ir's d orbitals hold 8.09 electrons. These counts move charge from anions to cations, so they compare only between sites with like neighbours, and to about 0.03 electron."]}, "run_times": {"this_property": ["r²SCAN single point with electric field gradients, 2 runs (4 atoms, 800 eV cutoff): 80 s (18×18×18 k-mesh) and 95 s (24×24×24 k-mesh) on 4 vCPUs.", "r²SCAN single point (4 atoms, 15×15×15 k-mesh): 14 s on 4 vCPUs (AMD EPYC).", "Together these used 13 vCPU-minutes."]}}